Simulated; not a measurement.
{"formula": "CsKSiSe3", "space_group": "C2/m", "property": "electric field gradients and quadrupole couplings", "method": {"name": "r²SCAN+rVV10", "program": "dft", "known_error": "In our tests on 74 crystals, 83 quadrupole couplings of various elements lay typically 10% from the measured ones, and within 25% four times in five, though small ones can be far off."}, "notes": ["The gradients are for atoms at rest. Vzz is the tensor's principal value of largest size. A coupling is the size of eQVzz/h, for the isotope's tabulated quadrupole moment Q (Stone, IAEA, INDC(NDS)-0833, 2021). A site's number counts its element's sites in the structure's order.", "The remaining notes are on the crystal's structure and ground state.", "The gap in r²SCAN+rVV10 is typically 20 to 30% too narrow, by our tests."], "values": {"sites": {"Cs": {"Vzz_1e21_V_per_m2": 4.52, "asymmetry": 0.29, "isotope": "133Cs", "quadrupole_coupling_size_MHz": 0.375, "highest_NQR_line_MHz": 0.08}, "K": {"Vzz_1e21_V_per_m2": -0.84, "asymmetry": 0.75, "Vzz_axis": "at 43° to its shortest bond (to Se)", "isotope": "39K", "quadrupole_coupling_size_MHz": 1.23, "highest_NQR_line_MHz": 0.669}, "Si": {"Vzz_1e21_V_per_m2": -3.2, "asymmetry": 0.73}, "Se1": {"Vzz_1e21_V_per_m2": -28.1, "asymmetry": 0.55}, "Se2": {"Vzz_1e21_V_per_m2": 30.3, "asymmetry": 0.22}, "Se3": {"Vzz_1e21_V_per_m2": 30.4, "asymmetry": 0.13}}}, "structure": {"cell": {"a": 13.843, "b": 7.129, "c": 10.082, "beta": 127.14}, "sites": [["Cs", "4i", 0.1995, 0, 0.8207], ["K", "4i", 0.4168, 0, 0.6369], ["Si", "4i", 0.1226, 0, 0.1876], ["Se", "4g", 0, 0.2423, 0], ["Se", "4i", 0.1201, 0, 0.405], ["Se", "4i", 0.3051, 0, 0.2464]], "relaxed_in": "r²SCAN+rVV10", "starting_structure": "a calculated one from the Open Quantum Materials Database"}, "ground_state": {"method": "r²SCAN+rVV10", "program": "dft", "energy_above_hull_meV_per_atom": 1, "magnetic_order": "none"}, "notes_on_the_results": {"notes": ["The remaining notes are on the crystal's structure and ground state.", "The crystal's relaxation began in space group P-1 with 12 atoms in the primitive cell, and ended within 0.03 Å of the higher symmetry of space group C2/m."]}, "run_times": {"this_property": ["r²SCAN+rVV10 single point with electric field gradients (12 atoms, 120 k-points): 23 s on 16 vCPUs (Intel Xeon)."]}}